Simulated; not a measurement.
{"formula": "VTe5", "space_group": "Cmcm", "property": "electric field gradients and quadrupole couplings", "method": {"name": "r²SCAN+rVV10", "program": "dft", "known_error": "In our tests on 74 crystals, none a known magnet or with a U, 83 quadrupole couplings lay typically 10% from the measured ones, but small ones can be far off, and in four salts with nearly degenerate d orbitals Fe's Mössbauer splittings were mostly 1.6 to 3 times too large."}, "notes": ["The gradients are for atoms at rest. Vzz is the tensor's principal value of largest size. A coupling is the size of eQVzz/h, for the isotope's tabulated quadrupole moment Q (Stone, IAEA, INDC(NDS)-0833, 2021). A site's number counts its element's sites in the structure's order.", "Spin–orbit coupling is left out, which can move the gradients at and beside Te. In our tests it moved some heavy elements' by next to nothing, and Bi's in Bi₂Se₃ by over half.", "The gradients are those of the magnetic state, whose order, uneven filling of the orbitals or slight distortion can give a site a gradient or an asymmetry that the structure's symmetry forbids. Where it makes a site's atoms differ, the largest is given. An NQR line leaves out the hyperfine field of that order, which would split it.", "The remaining notes are on the crystal's structure and ground state.", "r²SCAN+rVV10 can give a metal moments that are too large, or that the real one lacks, and can choose the wrong order."], "caution": "Some of these results are doubtful; see the notes after them.", "values": {"sites": {"V": {"Vzz_1e21_V_per_m2": 3.28, "asymmetry": 0.21, "Vzz_axis": "along c", "isotope": "51V", "quadrupole_coupling_size_MHz": 4.13, "highest_NQR_line_MHz": 0.881}, "Te1": {"Vzz_1e21_V_per_m2": -26.7, "asymmetry": 0.43}, "Te2": {"Vzz_1e21_V_per_m2": -45.5, "asymmetry": 0.36}, "Te3": {"Vzz_1e21_V_per_m2": 51.3, "asymmetry": 0.27}}}, "structure": {"cell": {"a": 3.93, "b": 14.374, "c": 13.433}, "sites": [["V", "4c", 0, 0.1874, 0.25], ["Te", "4c", 0, 0.8297, 0.25], ["Te", "8f", 0, 0.2896, 0.0701], ["Te", "8f", 0, 0.4246, 0.6509]], "relaxed_in": "r²SCAN+rVV10", "starting_structure": "a calculated one from the Open Quantum Materials Database"}, "ground_state": {"method": "r²SCAN+rVV10", "program": "dft", "energy_above_hull_meV_per_atom": 73, "magnetic_order": "antiferromagnetic"}, "notes_on_the_results": {"notes": ["By Löwdin's projections, V's d orbitals hold 3.90 electrons, and dxy + dx²−y² − (dxz + dyz)/2 − dz² is +0.14, with z along the axis of Vzz. These counts move charge from anions to cations, so they compare only between sites with like neighbours, and to about 0.03 electron. A positive imbalance makes Vzz more positive, but uneven p orbitals, which aren't counted, often outweigh it.", "At Te1, Te2 and Te3, a coarser mesh of k-points may change the gradient by up to a quarter, or by 0.04 × 10²¹ V/m² where it is small."]}, "run_times": {"this_property": ["r²SCAN+rVV10 single point with electric field gradients, 2 runs (24 atoms, spin-polarised): 87 s (126 k-points) and 2.2 min (256 k-points) on 16 vCPUs (AMD EPYC).", "r²SCAN+rVV10 single point (24 atoms, 120 k-points, spin-polarised): 2.4 min on 16 vCPUs (AMD EPYC).", "Together these used 96 vCPU-minutes."]}}